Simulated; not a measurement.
{"formula": "ZnGeP2", "space_group": "I-42d", "property": "relaxed structure and ground state", "method": {"name": "MS2", "program": "VASP 6.6.1", "in_general": "The crystal is relaxed with density functional theory in VASP, a plane-wave PAW code, using MS2, a meta-GGA functional, with spin. DFT starts from a learned potential's guess (PET-MAD or PET-OMat) where that lies near the starting structure, and from the starting structure too where the guess goes far. A few collinear magnetic orders are tried wherever a moment survives, and the relaxation keeps the starting symmetry unless such an order lowers it. All this is at 0 K, for perfectly ordered crystals, without zero-point energy, spin–orbit coupling, a Hubbard U or long-range dispersion forces. VASP gives the energies, forces and stresses, and our own optimiser moves the atoms and the cell, with the stress corrected for the finite cutoff. In our tests, runs on one structure settled in states up to 0.17 eV per atom apart, and volumes were up to 8% too small."}, "structure": {"cell": {"a": 5.433, "c": 10.696}, "sites": [["Zn", "4a", 0, 0, 0], ["Ge", "4b", 0, 0, 0.5], ["P", "8d", 0.2559, 0.25, 0.125]], "relaxed_in": "MS2", "starting_structure": "a measured one from the Crystallography Open Database", "before_relaxation": {"space_group": "I-42d", "cell": {"a": 5.46, "c": 10.76}, "sites": [["Zn", "4a", 0, 0, 0], ["Ge", "4b", 0, 0, 0.5], ["P", "8d", 0.264, 0.25, 0.125]]}}, "values": {"volume_Å3_per_atom": 19.74, "density_g_per_cm3": 4.21, "formation_energy_eV_per_atom": -0.214, "band_gap_eV": 1.55, "least_direct_gap_eV": 1.64, "magnetic_order": "none"}, "measured": ["Measured at an unlisted temperature: a = 5.460 Å and c = 10.760 Å (Pfister, Acta Crystallographica 11, 221, 1958; COD 2310649). The relaxed volume is 1.6% smaller. In the measured cell, the relaxed fractional coordinates put every atom within 0.05 Å of its measured place."], "notes_on_the_results": {"notes": ["Relaxed ZnGeP₂: space group I-42d, 8 atoms in the primitive cell, 19.74 Å³ per atom, 4.21 g/cm³", "Neighbours: Zn has 4 P at 2.36 Å [ZnP₄ tetrahedron]. Ge has 4 P at 2.32 Å [GeP₄ tetrahedron]. P has 2 Ge at 2.32 Å and 2 Zn at 2.36 Å. The shortest Zn–Zn distance is 3.81 Å, Zn–Ge 3.81 Å and Ge–Ge 3.81 Å.", "Formation energy: −0.214 eV per atom, from hcp Zn (space group P6_3/mmc), Ge (space group Fd-3m) and black P (space group Cmce; measured enthalpies usually start from red P or else from white P, which lies higher).", "Magnetism: no moments survive from a start with parallel spins.", "Band gap (MS2): 1.55 eV, indirect, from Γ to a point near k = (0.14, 0, 1). The least direct gap is 1.64 eV, at Γ. Here k is in the reciprocal axes of the conventional cell."]}, "run_times": {"this_calculation": ["VASP, MS2 single point, 2 runs (8 atoms): 2.9 min (32 k-points, spin-polarised, light settings) and 3.9 min (147 k-points) on 4 vCPUs (AMD EPYC).", "The learned potential PET-OMat, finite-difference Hessian to precondition DFT's relaxation (8 atoms): 14 s on 4 vCPUs (AMD EPYC).", "VASP, MS2 relaxation (8 atoms, 32 k-points, 3 steps): 4.5 min on 16 vCPUs (AMD EPYC).", "VASP, MS2 single point with band energies (8 atoms, 75 k-points, bands at 78 k-points): 2.7 min on 16 vCPUs (AMD EPYC).", "Together these used 2.4 vCPU-hours."]}}